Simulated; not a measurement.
{"formula": "Ag2B2SeS3", "space_group": "C2", "property": "point defect", "of": {"defect": "Se on S's site", "site": ["S", "2b", 0, 0.296, 0.5]}, "method": {"name": "DD-RSH-CAM supercell at one k-point, with the atoms held where r²SCAN left them after a search in PBEsol, and corrected for its size", "program": "VASP 6.6.1, with our DFT code for the band gap and the permittivities, and pydefect 0.10.1 for the correction"}, "notes": ["An electron that might trap itself beside it wasn't sought. Only the nearest neighbours are listed, so longer bonds may be left out.", "The remaining notes are on the crystal's structure and ground state.", "r²SCAN puts Cu's and Ag's filled d levels too high, so such a compound's gap is typically 0.6 to 1.1 eV too narrow, and can close."], "caution": "Some of these results are doubtful; see the notes after them.", "values": {"host_band_gap_eV": 3.03, "stable_charges": [0], "transition_levels": []}, "structure": {"cell": {"a": 10.075, "b": 5.472, "c": 5.699, "beta": 121.21}, "sites": [["Ag", "4c", 0.1391, 0, 0.8991], ["B", "4c", 0.1289, 0.463, 0.3893], ["Se", "2a", 0, 0.6348, 0], ["S", "2b", 0, 0.296, 0.5], ["S", "4c", 0.2593, 0.2235, 0.3529]], "relaxed_in": "r²SCAN", "starting_structure": "a guess, made by putting other elements into a known structure and scaling its cell"}, "ground_state": {"method": "r²SCAN", "program": "our DFT code", "energy_above_hull_meV_per_atom": 83, "magnetic_order": "none"}, "notes_on_the_results": {"notes": ["Charges from +2 to −2 were calculated, in a supercell of 48 atoms whose images lie 9.8 Å apart. There, at one mean-value k-point, away from Γ, VASP relaxed 20 defect structures with PBEsol, and then, with r²SCAN, the best at each charge that the defect held. A relaxation stops, often at its first step in the second functional, once it is predicted to gain under 4 meV more in the first or 8 meV in the second, and that gain is counted. One that runs out of steps may have up to 50 meV left. The size correction (after Kumagai and Oba) uses a static permittivity of 9.3 to 10.5 by axis. Of two sites it is on the one that is lowest at a charge of 0, by 0.02 eV in PBEsol. Its other charges were started only there, and on another site its levels may differ.", "VASP then ran DD-RSH-CAM on three of the defect's structures and on the perfect cell, with the atoms held. Those are the states that were stable in r²SCAN or might become so, and the hybrid hasn't tested any other charge. The valence-band top is the perfect cell's highest level, moved by r²SCAN's step from its k-point to the true top, and the gap of 3.0 eV is DD-RSH-CAM's by our DFT code. DD-RSH-CAM's share of exact exchange falls from 100% at short range to 14% at long range, which is the inverse of the crystal's electronic permittivity, and is half way between at 0.4 Å.", "The defect is neutral at every Fermi level, with no level found in the gap. No positive state was found to be stable in the gap. No negative state was found to be stable in the gap (though −1 misses by under 0.01 eV).", "Counting from the valence-band top, the study from r²SCAN's energies, in HSE06's gap of 2.7 eV, has (0/−1) at 2.73 eV. That puts (0/−1) 0.02 eV below HSE06's conduction-band bottom.", "At a charge of 0, it has 2 B at 2.09 Å and 2 Ag at 2.60 Å, where S had 2 B at 1.94 Å and 2 Ag at 2.54 Å.", "At a charge of −1 and −2 at least one starting structure didn't settle, or rearranged the whole cell, and is left out."], "on_the_method": {"known_error": "This sort of defect wasn't checked systematically, but donors' levels deeper than 0.1 eV were 0.4 eV from measured ones on average, and anion vacancies' 0.2 eV."}}, "run_times": {"this_property": ["Our DFT code, r²SCAN DFPT permittivity and Born charges with their ground state (8 atoms, 120 k-points, further k-points of its own for the field's response): 18 s on 16 vCPUs (AMD EPYC).", "Our DFT code, RPA@r²SCAN dielectric matrix at one q-point with its ground state (8 atoms, 4 k-points, 1,206 empty bands, 150 eV screening cutoff): 19 s on 16 vCPUs (Intel Xeon).", "Our DFT code, DD-RSH-CAM single point (8 atoms, 75 k-points): 59 s on 16 vCPUs (Intel Xeon).", "Our DFT code, DD-RSH-CAM's screened stand-in single point with band energies (8 atoms, 75 k-points, bands at 6 k-points): 69 s on 16 vCPUs (Intel Xeon).", "Our DFT code, r²SCAN single point (8 atoms, 72 k-points): 8 s on 4 vCPUs (Intel Xeon).", "Our DFT code, HSE06 single point with band energies (8 atoms, 75 k-points, bands at 6 k-points): 50 s on 16 vCPUs (Intel Xeon).", "Our DFT code, r²SCAN single point with band energies (8 atoms, 135 k-points, bands at 4 k-points): 12 s on 4 vCPUs (Intel Xeon).", "Our DFT code, r²SCAN DFPT Γ-point phonons, permittivity and Born charges with their ground state (8 atoms, 120 k-points, further k-points of its own for the field's response): 37 s on 16 vCPUs (AMD EPYC).", "pydefect, finite-size charge corrections, 19 runs: 2 s each on 4 vCPUs, summing to 38 s.", "Its runs, timed or not, include those on the perfect crystal, and the semilocal search for the defect's structures."]}}